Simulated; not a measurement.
{"material": "amorphous SiO₂/largely crystalline HfO₂ with an oxide layer of 50% Al and 50% Dy, at 3.6×10¹⁴ cations/cm²", "family": "thinner and thicker dipole layers between amorphous silica and largely crystalline hafnia", "design": {"dopant": "Al", "codopant": "Dy", "share": 50, "cations": 4}, "added_cations_1e14_per_cm2": {"Al": 1.81, "Dy": 1.81}, "method": "Learned potentials made this structure. NEP89 quenched the two films, and PET-MAD relaxed them, and then, with every mass set to 25 u, melted the middle of the stack at 5000 K, held it at 3200 K for 4.5 ps, cooled it to 1400 K in 9 ps and then to 100 K, and relaxed it. r²SCAN in our DFT code at 500 eV (PAW, Γ point, dipole correction) then relaxed it for up to 12 steps, towards 0.12 eV/Å. Atoms tagged 0 stayed where the potentials put them, and those tagged 2 moved as one body. The undoped stacks' and crystalline oxides' values were calculated beforehand in our DFT code, with the same PAW files. A threshold shift is the vacuum step of a blank, which is the same stack with a layer of HfO₂, less this stack's. The learned potential is poor for open 4f shells, so it melted Y in place of Dy, and only the DFT relaxation tells the two apart. There Dy is trivalent, with its 4f electrons held in the core, so their levels are left out of the gap. The blank's layer has as many cations as this one. What HSE06 adds to the blank is taken from a blank with eight. No cell was tested for whether bonds still join the silica to the hafnia.", "check_against_measurements": "At this dose the method failed its check. With La, Al and Y, mean shifts from the blank were 0.165 V off, where predicting no shift gives 0.166, though the three came out in the measured order. From the stack with no layer, which wasn't the check's zero, they were 0.05 V off. The measured values were interpolated or scaled from other doses, and the other elements and quantities are unchecked at this one. Measured with Al alone, in other stacks: +40 mV for each 10¹⁴/cm² (Suarez-Segovia et al., IEEE Electron Device Letters), and +0.12 V for 0.56 nm of its oxide (Zheng et al., IEEE Transactions on Electron Devices, 2022). Measured with Dy alone, in other stacks: about −0.25 V from a 1 nm cap, of which an unknown share reached the interface (Van Elshocht et al., Journal of Vacuum Science and Technology B 27, 209, 2009).", "limits": "There is no silicon channel, gate metal or fixed charge, and the layer was put at the interface by hand. The potentials have no explicit long-range electrostatics. PET-MAD's energies favour large dipoles more than r²SCAN's do, so it probably exaggerates differences between layers. The slab's free faces can set its gap. The melt's height is fixed by an assumed volume for each oxide, which the added thickness mostly repeats.", "note": "This is one small glass. Its step scatters from glass to glass by 0.6 to 1.2 V, depending on the layer, so only the mean of many is a prediction. A state's shares are as our DFT code divides it among the atoms, and another division would give other shares.", "caution": "Some of these results are doubtful; see the notes after them.", "zero_of_the_shifts": "The blank only adds HfO₂ to HfO₂, which should shift nothing, yet its vacuum step lies 0.21 ± 0.05 V from that of the stack with no layer, for an unknown cause. So the zero of these shifts is unsure by about that much, and those from the blank were mostly more negative than the measured ones. This layer's mean shift is negative from the blank and positive from the stack with no layer, so the calculation doesn't show which way it moves a threshold.", "threshold_shift_of_all_cells_V": {"mean": -0.112, "standard_error": 0.088, "cells": 124, "mean_from_the_stack_with_no_layer": 0.103}, "r2SCAN": {"vacuum_step_hafnia_less_silica_eV": -0.498, "slab_gap_eV": 4.418, "highest_filled_state_shares": {"O": 0.95, "Si": 0.0, "Hf": 0.04, "Al": 0.0, "Dy": 0.0}, "lowest_empty_state_shares": {"O": 0.57, "Si": 0.05, "Hf": 0.21, "Al": 0.04, "Dy": 0.12}, "threshold_shift_V": -0.916, "largest_force_left_eV_per_angstrom": 0.112, "dopants": {"Al": {"effective_coordination_number": 3.98, "oxygen_bond_angstrom": 1.777, "share_of_its_oxygens_on_Si": 0.25, "share_of_its_oxygens_on_Hf": 0.75}, "Dy": {"effective_coordination_number": 4.01, "oxygen_bond_angstrom": 2.209, "share_of_its_oxygens_on_Si": 0.22, "share_of_its_oxygens_on_Hf": 0.78}}, "Si_O_Si_bridges": 45, "oxygens_on_one_Si": 6, "O_O_bonds": 0}, "structure_from_the_learned_potentials": {"cell_angstrom": [10.5, 10.5, 28.0], "elements": "O O O O O Si Si Si Si O Si Si O O O O O O O O Si Si O O Si Si O O O O Si O O Si Si O O Si O O Si Si Si Si O Si O O O O O O Si Si O O O Si O O O O O Si O O O O O Si O O Hf O Hf Hf Hf Hf O O O O O O O O O O O Hf O O O O O O O O O O O O O O Hf Hf Hf O O O O O Hf Hf Hf O O O O O Hf Hf Hf Hf Hf Hf O Hf O Hf Hf O O O O O Hf Hf O O Hf O O O Al Dy O O O O O Al O Dy", "tags": "0110100111100100111001010110001111000011111110111000011100000000001110012211112111212112212221211212122112122121212112121221222211221111212221121111111111", "positions_angstrom": [[1.5, 6.109, 8.784], [10.373, 1.742, 12.312], [9.88, 9.778, 11.986], [9.453, 1.032, 5.457], [9.818, 7.32, 12.456], [4.208, 8.184, 6.462], [9.647, 2.476, 6.252], [9.823, 5.958, 13.358], [0.126, 8.412, 11.635], [3.58, 9.408, 10.612], [7.325, 3.832, 9.673], [3.072, 6.487, 8.651], [7.533, 4.379, 8.154], [10.29, 4.769, 12.332], [8.498, 3.562, 5.839], [2.8, 2.696, 7.776], [2.297, 1.575, 10.073], [1.005, 3.739, 10.39], [4.158, 7.785, 12.663], [9.347, 2.106, 7.815], [7.524, 4.675, 6.567], [10.103, 4.44, 10.782], [7.769, 8.031, 7.896], [3.677, 3.832, 10.701], [6.704, 9.218, 7.926], [0.132, 6.852, 9.106], [5.548, 6.814, 14.803], [3.265, 4.152, 5.692], [8.193, 6.123, 6.183], [9.105, 8.671, 5.656], [2.304, 2.939, 10.973], [5.629, 2.81, 12.226], [9.266, 0.667, 9.95], [6.491, 1.68, 11.363], [9.963, 10.041, 5.969], [0.976, 9.902, 5.449], [5.645, 8.907, 6.741], [2.952, 1.328, 8.641], [5.558, 0.38, 11.278], [2.4, 2.502, 12.501], [4.418, 6.51, 13.717], [3.218, 8.035, 11.357], [9.359, 0.763, 11.569], [5.036, 4.216, 11.516], [9.767, 5.769, 9.901], [2.338, 2.895, 6.22], [7.858, 1.21, 12.086], [3.383, 6.843, 10.259], [6.213, 4.737, 10.499], [3.351, 7.867, 7.815], [0.69, 3.065, 6.088], [9.98, 10.101, 7.591], [4.397, 5.188, 6.33], [4.872, 10.161, 10.012], [5.894, 9.118, 9.333], [4.729, 5.215, 12.75], [5.934, 4.643, 6.127], [2.359, 10.478, 6.064], [3.961, 5.355, 7.899], [3.424, 9.337, 5.642], [2.252, 0.192, 7.696], [2.692, 1.472, 5.47], [4.458, 0.77, 8.905], [8.807, 7.499, 6.789], [10.143, 7.243, 7.652], [4.354, 6.725, 5.715], [0.252, 8.166, 10.043], [8.727, 3.637, 10.476], [6.714, 2.32, 9.873], [9.003, 0.622, 8.372], [7.481, 0.161, 7.943], [1.74, 8.37, 12.13], [3.959, 5.032, 22.122], [5.109, 3.281, 22.547], [0.999, 1.892, 13.957], [5.47, 3.338, 17.217], [0.272, 0.035, 16.905], [4.016, 2.412, 14.523], [10.359, 3.291, 22.551], [1.495, 10.387, 18.802], [1.886, 6.784, 18.892], [1.513, 3.303, 18.847], [2.667, 3.289, 22.498], [8.354, 5.594, 13.857], [5.429, 5.033, 20.733], [4.046, 7.75, 17.348], [6.838, 10.276, 19.01], [5.428, 8.534, 20.73], [10.355, 10.29, 22.546], [8.038, 8.411, 18.478], [7.913, 10.288, 22.496], [7.955, 8.538, 20.539], [5.43, 1.536, 20.728], [4.355, 5.152, 17.167], [2.664, 10.286, 22.493], [6.846, 4.966, 16.797], [9.284, 4.708, 16.675], [2.708, 1.541, 20.538], [3.961, 2.088, 16.484], [2.706, 8.54, 20.534], [2.986, 0.66, 14.286], [5.106, 10.285, 22.543], [5.104, 6.783, 22.545], [1.453, 1.648, 16.847], [5.643, 6.77, 16.824], [1.294, 10.291, 21.02], [2.908, 1.58, 18.302], [7.957, 5.037, 20.541], [10.355, 6.787, 22.547], [5.81, 3.198, 15.083], [7.912, 6.791, 22.496], [6.643, 6.726, 18.807], [6.548, 3.285, 21.021], [8.081, 1.549, 18.415], [1.297, 3.291, 21.022], [4.049, 3.205, 18.731], [9.19, 6.858, 18.35], [7.959, 1.54, 20.54], [10.311, 3.089, 14.947], [7.916, 3.288, 22.498], [2.767, 4.951, 18.4], [3.957, 8.534, 22.119], [9.207, 8.538, 22.124], [8.227, 5.08, 18.372], [6.543, 6.785, 21.022], [9.21, 5.037, 22.125], [2.663, 6.79, 22.489], [3.962, 1.534, 22.122], [4.075, 10.339, 18.111], [0.12, 3.312, 17.15], [6.545, 10.286, 21.021], [0.178, 8.54, 20.734], [9.312, 3.29, 18.751], [6.808, 3.274, 18.831], [1.578, 8.935, 16.602], [1.567, 4.851, 16.789], [9.211, 1.54, 22.125], [2.637, 8.609, 18.337], [0.18, 1.544, 20.734], [2.708, 5.035, 20.536], [1.292, 6.789, 21.018], [9.35, 1.631, 16.845], [6.473, 1.354, 17.126], [0.178, 5.039, 20.732], [1.839, 5.237, 15.083], [2.151, 9.141, 14.516], [2.502, 3.626, 14.659], [0.454, 6.096, 14.475], [0.451, 0.028, 14.799], [3.005, 6.458, 14.511], [6.575, 8.73, 16.989], [5.773, 10.256, 17.598], [9.242, 9.978, 18.099], [8.06, 3.951, 15.058]]}, "structure_after_r2SCAN": {"cell_angstrom": [10.5, 10.5, 28.0], "elements": "O O O O O Si Si Si Si O Si Si O O O O O O O O Si Si O O Si Si O O O O Si O O Si Si O O Si O O Si Si Si Si O Si O O O O O O Si Si O O O Si O O O O O Si O O O O O Si O O Hf O Hf Hf Hf Hf O O O O O O O O O O O Hf O O O O O O O O O O O O O O Hf Hf Hf O O O O O Hf Hf Hf O O O O O Hf Hf Hf Hf Hf Hf O Hf O Hf Hf O O O O O Hf Hf O O Hf O O O Al Dy O O O O O Al O Dy", "tags": "0110100111100100111001010110001111000011111110111000011100000000001110012211112111212112212221211212122112122121212112121221222211221111212221121111111111", "positions_angstrom": [[1.5, 6.109, 8.784], [10.393, 1.763, 12.25], [9.89, 9.784, 11.967], [9.453, 1.032, 5.457], [9.805, 7.321, 12.426], [4.208, 8.184, 6.462], [9.647, 2.476, 6.252], [9.821, 5.946, 13.309], [0.116, 8.41, 11.617], [3.57, 9.406, 10.59], [7.343, 3.819, 9.666], [3.072, 6.487, 8.651], [7.533, 4.379, 8.154], [10.362, 4.788, 12.283], [8.498, 3.562, 5.839], [2.8, 2.696, 7.776], [2.282, 1.548, 10.064], [1.019, 3.72, 10.343], [4.155, 7.792, 12.63], [9.347, 2.106, 7.815], [7.524, 4.675, 6.567], [10.125, 4.426, 10.751], [7.769, 8.031, 7.896], [3.692, 3.797, 10.631], [6.704, 9.218, 7.926], [0.128, 6.846, 9.102], [5.577, 6.788, 14.699], [3.265, 4.152, 5.692], [8.193, 6.123, 6.183], [9.105, 8.671, 5.656], [2.314, 2.925, 10.939], [5.636, 2.802, 12.17], [9.266, 0.659, 9.941], [6.507, 1.666, 11.336], [9.963, 10.041, 5.969], [0.976, 9.902, 5.449], [5.645, 8.907, 6.741], [2.952, 1.328, 8.641], [5.575, 0.366, 11.26], [2.434, 2.489, 12.462], [4.418, 6.494, 13.648], [3.21, 8.035, 11.336], [9.372, 0.766, 11.555], [5.037, 4.198, 11.457], [9.765, 5.745, 9.864], [2.338, 2.895, 6.22], [7.869, 1.202, 12.073], [3.39, 6.837, 10.248], [6.222, 4.723, 10.461], [3.351, 7.867, 7.815], [0.69, 3.065, 6.088], [9.98, 10.101, 7.591], [4.397, 5.188, 6.33], [4.869, 10.152, 10.006], [5.89, 9.107, 9.326], [4.703, 5.205, 12.668], [5.934, 4.643, 6.127], [2.359, 10.478, 6.064], [3.961, 5.355, 7.899], [3.424, 9.337, 5.642], [2.252, 0.192, 7.696], [2.692, 1.472, 5.47], [4.458, 0.77, 8.905], [8.807, 7.499, 6.789], [10.143, 7.243, 7.652], [4.354, 6.725, 5.715], [0.235, 8.166, 10.024], [8.741, 3.622, 10.473], [6.748, 2.296, 9.844], [9.003, 0.622, 8.372], [7.481, 0.161, 7.943], [1.732, 8.362, 12.097], [3.936, 5.022, 21.995], [5.086, 3.271, 22.42], [0.996, 1.903, 13.923], [5.435, 3.35, 17.117], [0.248, 0.024, 16.802], [4.002, 2.409, 14.43], [10.336, 3.281, 22.424], [1.463, 10.387, 18.665], [1.882, 6.781, 18.762], [1.481, 3.281, 18.725], [2.644, 3.278, 22.37], [8.342, 5.547, 13.739], [5.406, 5.022, 20.606], [3.997, 7.79, 17.129], [6.801, 10.268, 18.88], [5.405, 8.524, 20.603], [10.332, 10.28, 22.418], [8.003, 8.414, 18.354], [7.89, 10.278, 22.369], [7.932, 8.528, 20.412], [5.407, 1.525, 20.601], [4.332, 5.178, 17.098], [2.641, 10.275, 22.366], [6.812, 4.961, 16.678], [9.249, 4.699, 16.569], [2.685, 1.53, 20.411], [3.928, 2.09, 16.382], [2.683, 8.529, 20.406], [3.033, 0.624, 14.216], [5.083, 10.274, 22.416], [5.08, 6.772, 22.418], [1.423, 1.642, 16.7], [5.616, 6.778, 16.718], [1.271, 10.28, 20.893], [2.877, 1.579, 18.176], [7.934, 5.026, 20.414], [10.332, 6.777, 22.42], [5.773, 3.211, 14.978], [7.889, 6.781, 22.369], [6.604, 6.73, 18.678], [6.524, 3.274, 20.894], [8.051, 1.54, 18.294], [1.274, 3.281, 20.895], [4.019, 3.195, 18.622], [9.147, 6.856, 18.234], [7.936, 1.53, 20.413], [10.253, 3.084, 14.838], [7.893, 3.278, 22.371], [2.73, 4.939, 18.291], [3.933, 8.523, 21.992], [9.184, 8.527, 21.997], [8.192, 5.082, 18.254], [6.52, 6.774, 20.894], [9.187, 5.027, 21.998], [2.639, 6.779, 22.362], [3.939, 1.524, 21.994], [4.049, 10.341, 17.998], [0.083, 3.306, 17.048], [6.522, 10.276, 20.894], [0.155, 8.529, 20.607], [9.283, 3.279, 18.643], [6.778, 3.272, 18.706], [1.538, 8.923, 16.489], [1.534, 4.836, 16.69], [9.187, 1.53, 21.998], [2.621, 8.603, 18.202], [0.157, 1.533, 20.607], [2.684, 5.024, 20.409], [1.269, 6.778, 20.891], [9.327, 1.615, 16.735], [6.446, 1.352, 17.005], [0.155, 5.028, 20.605], [1.822, 5.224, 14.997], [2.175, 9.156, 14.442], [2.454, 3.6, 14.594], [0.434, 6.103, 14.436], [0.469, 0.024, 14.686], [3.011, 6.409, 14.434], [6.539, 8.734, 16.865], [5.739, 10.26, 17.468], [9.214, 9.971, 17.994], [8.019, 3.924, 14.966]]}, "notes_on_the_results": {"known_limit": "Where our DFT code holds a lanthanide's 4f shell in the core, it uses pslibrary's PAW files with an added f projector. That projector was set by agreement with VASP, so a repeat in VASP isn't wholly independent. "}, "run_times": ["melt and quench of 2 cells with the learned potential PET-MAD, 64 runs (154 atoms): 1,965 to 4,939 s each on 4 vCPUs (AMD EPYC, Intel Xeon).", "r²SCAN relaxation in our DFT code, 126 runs (154 atoms): 100 to 594 s each on 16 vCPUs (AMD EPYC, Intel Xeon).", "HSE06 single point in our DFT code, 4 runs (154 atoms): 413 to 609 s each on 16 vCPUs (AMD EPYC)."]}